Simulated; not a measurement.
{"material": "amorphous SiO₂/largely crystalline HfO₂ with an oxide layer of 50% Ac and 50% Zr", "family": "dipole layers between amorphous silica and largely crystalline hafnia", "design": {"dopant": "Zr", "codopant": "Ac", "share": 50}, "added_cations_1e14_per_cm2": {"Ac": 3.63, "Zr": 3.63}, "method": "Learned potentials made this structure. NEP89 quenched the two films, and PET-MAD relaxed them, and then, with every mass set to 25 u, melted the middle of the stack at 5000 K, held it at 3200 K for 4.5 ps, cooled it to 1400 K in 9 ps and then to 100 K, and relaxed it. r²SCAN at 500 eV (PAW, Γ point, dipole correction) then relaxed it for up to 12 steps, towards 0.12 eV/Å. Atoms tagged 0 stayed where the potentials put them, and those tagged 2 moved as one body. The undoped stacks' and crystalline oxides' values were calculated beforehand in the DFT code, with the same PAW files. A threshold shift is the vacuum step of a blank, which is the same stack with a layer of HfO₂, less this stack's.", "check_against_measurements": "This method missed its check: for six elements, differences between mean shifts were 0.32 V off, where 0.25 was allowed and predicting no change gives 0.44. That supports a large change's direction, and not its size. The other quantities are unchecked. No measured shift was compared for Ac. No measured shift was compared for Zr.", "limits": "There is no silicon channel, gate metal or fixed charge, and the layer was put at the interface by hand. The potentials have no explicit long-range electrostatics. PET-MAD's energies favour large dipoles more than r²SCAN's do, so it probably exaggerates differences between layers. The slab's free faces can set its gap. The melt's height is fixed by an assumed volume for each oxide, which the added thickness mostly repeats.", "note": "This is one small glass. Its step scatters from glass to glass by 0.6 to 1.2 V, depending on the layer, so only the mean of many is a prediction. A state's shares are as the DFT code divides it among the atoms, and another division would give other shares.", "zero_of_the_shifts": "The blank only adds HfO₂ to HfO₂, which should shift nothing, yet its vacuum step lies 0.26 ± 0.05 V from that of the stack with no layer, for an unknown cause. So the zero of these shifts is unsure by about that much, and those from the blank were mostly more negative than the measured ones.", "threshold_shift_of_all_cells_V": {"mean": -0.488, "standard_error": 0.071, "cells": 126, "mean_from_the_stack_with_no_layer": -0.225}, "r2SCAN": {"vacuum_step_hafnia_less_silica_eV": -1.496, "slab_gap_eV": 4.023, "highest_filled_state_shares": {"O": 0.91, "Si": 0.0, "Hf": 0.02, "Zr": 0.01, "Ac": 0.07}, "lowest_empty_state_shares": {"O": 0.39, "Si": 0.0, "Hf": 0.6, "Zr": 0.0, "Ac": 0.0}, "threshold_shift_V": 0.52, "largest_force_left_eV_per_angstrom": 0.246, "dopants": {"Ac": {"effective_coordination_number": 6.25, "oxygen_bond_angstrom": 2.571, "share_of_its_oxygens_on_Si": 0.24, "share_of_its_oxygens_on_Hf": 0.62}, "Zr": {"effective_coordination_number": 4.94, "oxygen_bond_angstrom": 2.055, "share_of_its_oxygens_on_Si": 0.18, "share_of_its_oxygens_on_Hf": 0.59}}, "Si_O_Si_bridges": 44, "oxygens_on_one_Si": 8, "O_O_bonds": 0}, "structure_from_the_learned_potentials": {"cell_angstrom": [10.5, 10.5, 30.0], "elements": "O O O O O O Si O Si Si Si O O O O O Si Si Si O O O O O O Si Si Si O O O Si O O O O Si O O O O Si O O O O Si Si O O Si Si O O Si O O O O O Si Si Si Si O O O Si O O O Si O O Hf O O Hf O Hf O O O Hf O Hf O O O O Hf O Hf Hf Hf Hf O O O O O O Hf O O O Hf O Hf O O O O Hf O O Hf Hf O O O Hf O O Hf O Hf O O O Hf Hf O O O Hf Hf O O O O Hf O O O O O O O O O O O Zr O O O Ac Zr O Zr Ac Ac Zr Ac O", "tags": "1011100110110100010100100110001000010111100100001000111100111110010101012111221222212211122121112112112221111211222212122112211221112212211122211111111111111111111111", "positions_angstrom": [[7.995, 2.576, 10.131], [5.072, 6.774, 6.693], [3.569, 5.176, 11.358], [7.17, 3.959, 12.074], [10.472, 7.831, 11.308], [7.881, 7.636, 6.356], [1.552, 8.604, 6.699], [5.6, 9.534, 10.462], [3.276, 6.009, 9.935], [4.148, 9.952, 6.531], [8.238, 10.358, 11.831], [4.282, 7.329, 9.967], [2.979, 3.093, 6.6], [5.735, 1.765, 11.061], [3.766, 5.393, 8.423], [9.77, 1.144, 8.788], [4.413, 2.364, 6.832], [7.393, 7.399, 12.368], [8.202, 1.289, 9.192], [1.368, 3.209, 15.927], [1.189, 4.68, 8.182], [5.832, 3.13, 6.524], [1.574, 9.404, 12.76], [2.469, 7.542, 7.563], [9.342, 5.638, 5.635], [10.18, 6.296, 11.725], [4.974, 0.328, 11.249], [9.357, 4.074, 6.082], [6.7, 7.83, 8.548], [0.802, 9.751, 7.562], [1.664, 6.317, 9.873], [0.252, 5.694, 9.043], [4.373, 0.968, 5.984], [9.897, 6.681, 8.043], [2.63, 5.498, 6.1], [6.724, 7.195, 10.939], [3.447, 0.871, 8.985], [7.746, 1.273, 12.504], [0.821, 9.909, 10.149], [2.703, 3.772, 13.618], [5.147, 4.311, 13.478], [7.42, 2.819, 6.804], [1.883, 1.278, 8.802], [0.586, 5.662, 12.854], [0.444, 3.66, 5.994], [4.423, 2.023, 8.42], [1.805, 4.212, 6.725], [0.62, 0.262, 8.801], [7.589, 9.022, 12.568], [3.784, 10.035, 8.124], [9.432, 7.019, 6.503], [6.34, 7.835, 6.97], [4.841, 0.074, 12.81], [9.87, 5.406, 10.369], [5.765, 8.002, 9.918], [3.631, 6.36, 13.819], [8.34, 2.939, 5.396], [7.462, 1.465, 7.737], [3.872, 3.384, 16.028], [3.556, 0.592, 10.557], [2.669, 2.871, 14.993], [6.697, 4.801, 13.4], [3.69, 4.952, 13.005], [3.541, 6.37, 7.148], [8.438, 3.956, 7.48], [7.988, 10.492, 10.209], [2.795, 9.296, 5.826], [7.132, 2.461, 11.498], [5.598, 9.187, 6.406], [9.789, 10.247, 12.206], [0.24, 7.899, 5.959], [0.488, 9.32, 11.586], [7.73, 3.063, 22.586], [1.368, 1.23, 20.012], [2.298, 6.402, 20.463], [1.077, 3.785, 18.488], [7.73, 10.064, 22.587], [3.891, 1.309, 23.083], [8.603, 7.531, 15.868], [1.226, 6.558, 24.178], [7.774, 1.311, 24.543], [10.258, 6.56, 22.785], [10.257, 3.06, 22.786], [4.837, 1.564, 19.389], [2.521, 4.809, 24.555], [1.226, 3.058, 24.179], [8.93, 1.29, 20.999], [1.467, 9.324, 18.423], [3.691, 8.117, 20.616], [7.773, 4.81, 24.542], [6.481, 3.058, 24.173], [1.165, 8.379, 20.779], [9.144, 4.809, 23.071], [2.131, 3.155, 20.453], [2.691, 4.357, 17.419], [7.858, 10.12, 20.479], [0.08, 1.308, 24.599], [8.447, 4.877, 20.745], [2.755, 1.231, 14.749], [5.334, 1.308, 24.604], [3.443, 4.77, 21.003], [8.801, 6.872, 19.028], [1.227, 10.058, 24.179], [0.079, 4.81, 24.6], [2.48, 6.562, 22.597], [3.45, 2.956, 18.859], [1.405, 9.767, 14.689], [0.854, 4.898, 20.673], [5.083, 8.161, 18.943], [10.256, 10.058, 22.788], [4.167, 10.19, 18.989], [3.685, 1.4, 20.983], [5.004, 10.058, 22.791], [6.48, 6.557, 24.172], [2.521, 1.312, 24.556], [5.333, 8.307, 24.604], [10.296, 8.386, 19.349], [9.144, 1.309, 23.071], [8.859, 5.028, 17.246], [2.479, 3.063, 22.596], [7.731, 6.562, 22.586], [7.477, 6.811, 20.546], [9.185, 3.059, 19.105], [2.521, 8.311, 24.553], [3.893, 8.308, 23.082], [8.949, 8.351, 20.992], [9.9, 4.943, 19.08], [5.333, 4.808, 24.604], [7.773, 8.31, 24.541], [6.28, 3.031, 18.964], [2.432, 10.013, 20.297], [7.732, 2.858, 20.4], [0.079, 8.307, 24.601], [5.004, 3.058, 22.791], [5.845, 8.899, 14.848], [6.481, 10.057, 24.173], [9.144, 8.308, 23.071], [9.097, 9.946, 18.824], [6.702, 8.59, 17.702], [2.009, 5.827, 16.225], [5.005, 6.558, 22.79], [3.891, 4.808, 23.083], [2.479, 10.064, 22.597], [6.131, 6.379, 19.156], [5.855, 1.041, 15.823], [5.932, 5.96, 16.198], [0.846, 8.066, 15.61], [6.444, 8.608, 20.47], [6.473, 6.496, 13.403], [7.712, 4.416, 14.57], [4.125, 7.781, 17.161], [8.75, 6.533, 12.545], [6.467, 1.061, 20.452], [2.102, 7.608, 17.165], [0.727, 6.731, 18.591], [3.224, 9.125, 15.314], [8.374, 1.638, 16.786], [10.262, 5.74, 15.045], [4.793, 7.276, 15.195], [10.43, 0.168, 15.588], [4.589, 0.052, 14.734], [6.729, 3.252, 16.49], [0.04, 1.522, 17.654], [7.512, 6.702, 17.232], [7.951, 9.972, 15.927], [3.116, 5.996, 18.639]]}, "structure_after_r2SCAN": {"cell_angstrom": [10.5, 10.5, 30.0], "elements": "O O O O O O Si O Si Si Si O O O O O Si Si Si O O O O O O Si Si Si O O O Si O O O O Si O O O O Si O O O O Si Si O O Si Si O O Si O O O O O Si Si Si Si O O O Si O O O Si O O Hf O O Hf O Hf O O O Hf O Hf O O O O Hf O Hf Hf Hf Hf O O O O O O Hf O O O Hf O Hf O O O O Hf O O Hf Hf O O O Hf O O Hf O Hf O O O Hf Hf O O O Hf Hf O O O O Hf O O O O O O O O O O O Zr O O O Ac Zr O Zr Ac Ac Zr Ac O", "tags": "1011100110110100010100100110001000010111100100001000111100111110010101012111221222212211122121112112112221111211222212122112211221112212211122211111111111111111111111", "positions_angstrom": [[7.95, 2.563, 10.119], [5.072, 6.774, 6.693], [3.526, 4.986, 11.128], [6.992, 3.938, 11.954], [10.283, 7.75, 11.16], [7.881, 7.636, 6.356], [1.552, 8.604, 6.699], [5.552, 9.492, 10.601], [3.244, 6.008, 9.881], [4.148, 9.952, 6.531], [8.23, 10.312, 11.857], [4.263, 7.316, 9.968], [2.979, 3.093, 6.6], [5.706, 1.669, 11.088], [3.766, 5.393, 8.423], [9.77, 1.144, 8.788], [4.413, 2.364, 6.832], [7.29, 7.361, 12.373], [8.202, 1.289, 9.192], [0.897, 3.329, 15.478], [1.189, 4.68, 8.182], [5.832, 3.13, 6.524], [1.578, 9.149, 12.62], [2.469, 7.542, 7.563], [9.342, 5.638, 5.635], [10.044, 6.225, 11.666], [4.874, 0.288, 11.377], [9.357, 4.074, 6.082], [6.7, 7.83, 8.548], [0.802, 9.751, 7.562], [1.637, 6.355, 9.84], [0.252, 5.694, 9.043], [4.373, 0.968, 5.984], [9.897, 6.681, 8.043], [2.63, 5.498, 6.1], [6.743, 7.191, 10.895], [3.447, 0.871, 8.985], [7.775, 1.262, 12.484], [0.766, 9.872, 10.12], [2.472, 3.582, 13.222], [4.93, 4.239, 13.38], [7.42, 2.819, 6.804], [1.883, 1.278, 8.802], [0.453, 5.56, 12.755], [0.444, 3.66, 5.994], [4.423, 2.023, 8.42], [1.805, 4.212, 6.725], [0.62, 0.262, 8.801], [7.508, 8.996, 12.63], [3.784, 10.035, 8.124], [9.432, 7.019, 6.503], [6.34, 7.835, 6.97], [4.673, 0.196, 12.959], [9.814, 5.332, 10.301], [5.743, 8.004, 9.931], [3.303, 6.225, 13.44], [8.34, 2.939, 5.396], [7.462, 1.465, 7.737], [3.393, 3.232, 15.715], [3.522, 0.56, 10.554], [2.206, 2.796, 14.632], [6.474, 4.746, 13.274], [3.474, 4.779, 12.751], [3.541, 6.37, 7.148], [8.438, 3.956, 7.48], [8.015, 10.472, 10.228], [2.795, 9.296, 5.826], [7.078, 2.411, 11.474], [5.598, 9.187, 6.406], [9.789, 10.086, 12.271], [0.24, 7.899, 5.959], [0.457, 9.162, 11.497], [7.222, 2.817, 22.27], [0.89, 1.038, 19.738], [1.848, 6.19, 20.186], [0.607, 3.606, 18.106], [7.221, 9.818, 22.27], [3.383, 1.063, 22.767], [8.072, 7.314, 15.64], [0.718, 6.312, 23.862], [7.265, 1.065, 24.227], [9.75, 6.314, 22.468], [9.749, 2.814, 22.47], [4.34, 1.3, 18.898], [2.012, 4.563, 24.238], [0.718, 2.812, 23.862], [8.392, 1.023, 20.694], [0.908, 9.189, 18.175], [3.217, 7.892, 20.418], [7.265, 4.565, 24.225], [5.972, 2.812, 23.856], [0.681, 8.063, 20.433], [8.635, 4.563, 22.754], [1.71, 2.938, 20.098], [2.237, 4.264, 17.089], [7.344, 9.851, 20.142], [-0.428, 1.063, 24.283], [7.972, 4.62, 20.475], [2.141, 1.172, 14.414], [4.826, 1.062, 24.288], [2.994, 4.524, 20.703], [8.309, 6.598, 18.777], [0.718, 9.812, 23.863], [-0.429, 4.564, 24.284], [1.972, 6.316, 22.281], [2.978, 2.776, 18.471], [0.727, 9.672, 14.414], [0.403, 4.706, 20.318], [4.55, 7.858, 18.683], [9.748, 9.812, 22.471], [3.607, 9.882, 18.719], [3.264, 1.218, 20.598], [4.496, 9.813, 22.475], [5.972, 6.312, 23.856], [2.013, 1.066, 24.239], [4.825, 8.062, 24.288], [9.798, 8.114, 19.012], [8.635, 1.063, 22.755], [8.34, 4.761, 17.012], [1.97, 2.817, 22.279], [7.223, 6.317, 22.269], [6.965, 6.552, 20.26], [8.709, 2.822, 18.836], [2.013, 8.065, 24.236], [3.384, 8.062, 22.765], [8.464, 8.107, 20.681], [9.421, 4.695, 18.778], [4.825, 4.562, 24.287], [7.264, 8.064, 24.224], [5.767, 2.863, 18.679], [1.935, 9.789, 19.98], [7.22, 2.609, 20.074], [-0.429, 8.062, 24.284], [4.496, 2.813, 22.475], [4.998, 8.673, 14.73], [5.972, 9.812, 23.857], [8.636, 8.063, 22.754], [8.589, 9.672, 18.495], [6.192, 8.296, 17.496], [1.997, 5.856, 15.834], [4.497, 6.312, 22.473], [3.383, 4.562, 22.766], [1.97, 9.819, 22.28], [5.615, 6.096, 18.902], [4.948, 0.74, 16.241], [5.474, 5.614, 16.026], [0.301, 7.872, 15.187], [5.939, 8.339, 20.192], [6.279, 6.43, 13.289], [7.467, 4.314, 14.436], [3.645, 7.657, 16.856], [8.636, 6.474, 12.539], [5.975, 0.771, 19.935], [1.601, 7.649, 16.751], [0.151, 6.55, 17.998], [2.291, 9.389, 15.619], [7.769, 1.371, 16.599], [9.869, 5.484, 14.869], [4.294, 6.854, 15.048], [9.734, -0.033, 15.334], [3.899, -0.093, 14.822], [6.206, 3.044, 16.227], [-0.496, 1.262, 17.416], [7.064, 6.432, 17.008], [7.313, 9.711, 15.761], [2.66, 5.861, 18.403]]}, "run_times": ["melt and quench of 2 cells with the learned potential PET-MAD, 64 runs (166 atoms): 3,029 to 5,940 s each on 4 vCPUs (AMD EPYC, Intel Xeon).", "r²SCAN relaxation, 128 runs (166 atoms): 300 to 3,095 s each on 16 vCPUs (AMD EPYC, Intel Xeon).", "HSE06 single point, 4 runs (166 atoms): 790 to 1,558 s each on 16 vCPUs (AMD EPYC, Intel Xeon)."]}